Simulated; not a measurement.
{"formula": "C16H12BrFO2S", "space_group": "P-1", "property": "effective masses", "method": {"name": "r²SCAN+rVV10 without spin–orbit coupling or phonons, as the bare bands' conductivity masses, averaged over each edge's carriers at 300 K", "program": "The DFT code and BoltzTraP2 26.3.1"}, "notes": ["A carrier's mass is the harmonic mean over directions.", "The distance to the next band is the least at one k-point, among the states within 0.1 eV of the edge.", "Values are capped at 50 mₑ. A heavier mass is only rough, and the interpolation's noise can make it far too light.", "Coordinates of k are in the reciprocal axes of the conventional cell.", "The remaining notes are on the crystal's structure and ground state.", "In a crystal of molecules, the gap in r²SCAN+rVV10 was typically 35 to 45% narrower than by G₀W₀ in our tests."], "caution": "Some of these results are doubtful; see the notes after them.", "structure": {"cell": {"a": 7.575, "b": 8.522, "c": 12.055, "alpha": 96.14, "beta": 92.94, "gamma": 113.48}, "sites": [["C", "2i", 0.0095, 0.3113, 0.4159], ["C", "2i", 0.0238, 0.1771, 0.577], ["C", "2i", 0.104, 0.463, 0.8777], ["C", "2i", 0.1153, 0.2602, 0.4901], ["C", "2i", 0.1672, 0.8587, 0.4077], ["C", "2i", 0.1831, 0.7226, 0.57], ["C", "2i", 0.189, 0.649, 0.8693], ["C", "2i", 0.2002, 0.0701, 0.1095], ["C", "2i", 0.2673, 0.9234, 0.9324], ["C", "2i", 0.2719, 0.8059, 0.4824], ["C", "2i", 0.2804, 0.7402, 0.7875], ["C", "2i", 0.2846, 0.072, 0.9998], ["C", "2i", 0.3347, 0.9199, 0.8267], ["C", "2i", 0.3838, 0.2252, 0.9558], ["C", "2i", 0.4311, 0.0732, 0.7836], ["C", "2i", 0.4538, 0.2231, 0.851], ["H", "2i", 0.0539, 0.588, 0.1281], ["H", "2i", 0.0775, 0.377, 0.3472], ["H", "2i", 0.1276, 0.1582, 0.1163], ["H", "2i", 0.1456, 0.393, 0.8103], ["H", "2i", 0.1536, 0.4393, 0.9583], ["H", "2i", 0.0947, 0.9412, 0.1181], ["H", "2i", 0.2325, 0.9296, 0.3405], ["H", "2i", 0.2643, 0.2823, 0.4798], ["H", "2i", 0.3117, 0.113, 0.1806], ["H", "2i", 0.4223, 0.8303, 0.4743], ["H", "2i", 0.4043, 0.3467, 0.0043], ["H", "2i", 0.4802, 0.0745, 0.701], ["O", "2i", 0.1772, 0.7579, 0.9576], ["O", "2i", 0.4744, 0.2634, 0.3598], ["S", "2i", 0.3177, 0.6446, 0.6598], ["Br", "2i", 0.4226, 0.5631, 0.2062], ["F", "2i", 0.1264, 0.1288, 0.6503]], "relaxed_in": "r²SCAN+rVV10", "starting_structure": "a measured one from the Crystallography Open Database"}, "values": {"electron_mass_mₑ": 6.6, "electron_masses_by_direction_mₑ": {"at 9° from the normal to the ac plane": 2.7, "at 3° from a": 13, "normal to the ab plane": "over 50"}, "electron_density_of_states_mass_mₑ": 7.3, "effective_density_of_conduction_states_at_300_K_per_cm3": 5e+20, "conduction_bottom_at": "zone-boundary point k = (0.5, −0.5, 0)", "distance_to_the_next_conduction_band_eV": 0.05, "hole_mass_mₑ": 8.1, "hole_masses_by_direction_mₑ": {"at 2° from b": 2.9, "at 25° from [101]": "over 50", "at 12° from [10−1]": "over 50"}, "hole_density_of_states_mass_mₑ": 8.8, "effective_density_of_valence_states_at_300_K_per_cm3": 6.6e+20, "valence_top_at": "near k = (0.32, 0.02, −0.23)", "distance_to_the_next_valence_band_eV": 0.15}, "ground_state": {"method": "r²SCAN+rVV10", "program": "dft", "energy_above_hull_meV_per_atom": 252, "magnetic_order": "none"}, "notes_on_the_results": {"notes": ["Electrons, whose edge lies at the zone-boundary point k = (0.5, −0.5, 0): 2.73 mₑ at 9° from the normal to the ac plane, 13.1 at 3° from a and 98 normal to the ab plane, with a harmonic mean of 6.62. Their density-of-states mass, with all bands and valleys, is 7.31 mₑ. At the edge's own wavevector, the next band lies 0.20 eV higher. Among the states within 0.1 eV of the edge, that vertical distance falls to about 0.05 eV.", "Holes, whose edge lies at a point near k = (0.32, 0.02, −0.23): 2.90 mₑ at 2° from b, 53 at 25° from [101] and 110 at 12° from [10−1], with a harmonic mean of 8.05. Their density-of-states mass, with all bands and valleys, is 8.84 mₑ. At the edge's own wavevector, the next band lies 0.32 eV lower. Among the states within 0.1 eV of the edge, that vertical distance falls to about 0.15 eV.", "HSE06 puts the valence top at zone-boundary point k = (0.5, 0, −0.5), so the holes' masses may differ from these."], "on_the_method": {"known_error": "We have no test on crystals of molecules or on bands as narrow as its electrons' and holes', whose masses depend strongly on the functional, and whose real carriers often hop as small polarons."}}, "run_times": {"this_property": ["r²SCAN+rVV10 single point with band energies, 5 runs (66 atoms, 18 k-points): from 19 s (bands at 2 k-points) to 2.5 min (bands at 320 k-points) on 16 vCPUs (Intel Xeon), summing to 7.9 min.", "BoltzTraP2, band interpolation and Boltzmann transport (66 atoms, 9 bands, 309 irreducible k-points): 3 s on 4 vCPUs (AMD EPYC).", "Together these used 2.1 vCPU-hours."]}}